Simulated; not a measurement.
{"formula": "Ba3SnS4", "space_group": "Pmm2", "property": "relaxed structure and formation energy", "method": {"name": "r²SCAN+rVV10", "program": "dft"}, "notes": ["A learned potential took the relaxation's first steps, and DFT finished it. No distortion of lower symmetry was looked for, except any that an order of spins or orbitals brings, so the crystal may be unstable against one.", "The values with spin–orbit coupling rest on a further run, with no atom moved. All the others leave it out.", "The hull is built from a list of measured and predicted phases of these elements, in the same method. Most of those were relaxed by a learned potential and then loosely by DFT, which in a few left the potential's cell as it was.", "A label such as Ba1 counts that element's sites, in the structure's order.", "The formation energy is relative to bcc Ba, grey Sn and orthorhombic S₈."], "caution": "Some of these results are doubtful; see the notes after them.", "values": {"formation_energy_eV_per_atom": -1.937, "energy_above_hull_meV_per_atom": 53, "cohesive_energy_eV_per_atom": 4.74, "band_gap_eV": 0.99, "gap_is_direct": true, "least_direct_gap_eV": 0.99, "density_g_per_cm3": 4.45, "volume_Å3_per_atom": 30.75, "magnetic_order": "none", "formation_energy_with_spin_orbit_eV_per_atom": -1.935, "band_gap_with_spin_orbit_eV": 0.93, "least_direct_gap_with_spin_orbit_eV": 0.93, "dimensions_of_bonding": 3, "is_polar": true, "nearest_neighbours_Å": {"Sn–S": 2.66, "Ba–S": 3.09}, "neighbours": {"Ba1": "6 S (2 at 3.16 and 4 at 3.17 Å) [BaS₆ octahedron]", "Ba2": "6 S at 3.09 to 3.22 Å [BaS₆ octahedron, angles 77 to 105°]", "Sn": "4 S (2 at 2.66 and 2 at 2.96 Å) [SnS₄, all to one side, with angles of 87, 113 and 170°]", "S1": "6 Ba (2 at 3.16, 2 at 3.17 and 2 at 3.22 Å)", "S2": "2 Sn at 2.66 Å (113° apart) and 2 Ba at 3.09 Å", "S3": "1 Sn at 2.96 Å and 5 Ba (2 at 3.16 and 3 at 3.17 Å)"}, "lowest_mixture_of_other_formulas": [{"formula": "BaS", "space_group": "Fm-3m", "share_of_atoms": 0.5, "formation_energy_eV_per_atom": -2.448, "structure_is_from": "the Materials Project"}, {"formula": "BaSnS2", "space_group": "P2_1/c", "share_of_atoms": 0.5, "formation_energy_eV_per_atom": -1.53, "structure_is_from": "the Materials Project"}], "energy_above_that_mixture_meV_per_atom": 53}, "structure": {"cell": {"a": 4.433, "b": 12.254, "c": 4.528}, "sites": [["Ba", "1a", 0, 0, 0], ["Ba", "2h", 0.5, 0.2626, 0.5027], ["Sn", "1b", 0, 0.5, 0.9447], ["S", "1c", 0.5, 0, 0.4981], ["S", "1d", 0.5, 0.5, 0.2713], ["S", "2g", 0, 0.2591, 1.0041]], "relaxed_in": "r²SCAN+rVV10", "before_relaxation": {"source": "a calculated one from the Open Quantum Materials Database", "space_group": "Pmm2", "cell": {"a": 4.463, "b": 12.49, "c": 4.562}, "sites": [["Ba", "1a", 0, 0, 0], ["Ba", "2h", 0.5, 0.2597, 0.4963], ["Sn", "1b", 0, 0.5, 0.9765], ["S", "1c", 0.5, 0, 0.4983], ["S", "1d", 0.5, 0.5, 0.3157], ["S", "2g", 0, 0.2583, 0.999]]}}, "notes_on_the_results": {"notes": ["Through its 6 S, Ba1 shares edges with 12 Ba, and corners with 4 Ba (Ba–S–Ba 180°) and 2 Sn. Through its 6 S, Ba2 shares edges with 8 Ba and 2 Sn, and corners with 6 Ba (Ba–S–Ba 140 to 179°) and 2 Sn. Through its 4 S, Sn shares edges with 4 Ba, and corners with 6 Ba and 2 Sn (Sn–S–Sn 113°).", "Learned potentials relaxed some other structures of this formula and put them higher, and DFT didn't calculate them, so one may still be lower.", "No moments survive from a start with parallel spins.", "The band gap is direct, at the zone-boundary point k = (0, 0.5, 0.5). Here k is in the reciprocal axes of the conventional cell.", "At its size, the gap in r²SCAN+rVV10 is typically 20 to 40% too narrow, by our tests, and can be under half the real one."], "on_the_method": {"known_error": "On compounds with a large volume per atom in our tests, it missed measured formation enthalpies by 0.06 eV per atom and volumes by 1.7% on average. Its competing phases and elements may have used any of our builds. Put on one zero, their energies agreed within 0.13 meV per atom in nine of ten, but about one magnetic run in fifty ended in another state."}}, "run_times": {"relaxation_and_ground_state": ["The learned potential PET-MAD, first guess at the structure, which DFT may not use (8 atoms): 16 s on 4 vCPUs (AMD EPYC).", "r²SCAN+rVV10 single point, 3 runs (8 atoms): from 10 s (40 k-points, spin-polarised) to 18 s (144 k-points) on 4 vCPUs (AMD EPYC), summing to 40 s.", "r²SCAN+rVV10 relaxation (8 atoms, 40 k-points, 7 steps): 19 s on 4 vCPUs (AMD EPYC).", "r²SCAN+rVV10 single point with band energies (8 atoms, 100 k-points, bands at 118 k-points): 10 s on 16 vCPUs (AMD EPYC).", "r²SCAN+rVV10 single point with band energies (8 atoms, 100 k-points, bands at 14 k-points): 11 s on 4 vCPUs (AMD EPYC).", "r²SCAN+rVV10+SOC single point with band energies (8 atoms, 50 k-points, bands at 12 k-points): 9 s on 16 vCPUs (AMD EPYC).", "r²SCAN+rVV10+SOC single point with band energies (8 atoms, 50 k-points, with a search for the band edges over many further k-points): 1.8 min on 4 vCPUs (Intel Xeon).", "Together these used 18 vCPU-minutes."]}}